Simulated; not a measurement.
{"formula": "NiAu8Zn2", "space_group": "C2/m", "property": "Bader charges", "method": {"name": "r²SCAN, with Bader's analysis of the density", "program": "our DFT code", "known_error": "In our tests on over 100 crystals, our DFT code's and VASP's mean charges of an element differed by 0.01 e in the median, and by about 0.3 e at most, in perchlorates, where our DFT code's match a calculation with all the electrons."}, "notes": ["Sites are numbered by element in the order of the structure's list, and are given only where an element's atoms differ by 0.05 e or more.", "A Bader charge is not an oxidation state: in a salt it's usually smaller, and in an alloy it also counts how the atoms share the space.", "Our own script averages the atoms' charges, and gives any maximum of the density on a bond between two like atoms of a non-metal or metalloid to those atoms.", "Electrons between the atoms, as in an electride, count as an atom's unless the density has a maximum there.", "The values leave out spin–orbit coupling."], "caution": "The crystal's structure or ground state is in some doubt; see the notes after the results.", "values": {"mean_charges_e": {"Ni": 0.37, "Au": -0.22, "Zn": 0.69}, "charges_of_unlike_sites_e": {"Au1": -0.25, "Au2": -0.22, "Au3": -0.25, "Au4": -0.15}, "mean_basin_volumes_Å3": {"Ni": 11.7, "Au": 18.1, "Zn": 11.2}}, "structure": {"cell": {"a": 14.279, "b": 4.093, "c": 6.438, "beta": 108.01}, "sites": [["Ni", "2a", 0, 0, 0], ["Au", "4i", 0.099, 0, 0.4522], ["Au", "4i", 0.1754, 0, 0.9189], ["Au", "4i", 0.3535, 0, 0.7962], ["Au", "4i", 0.4591, 0, 0.2612], ["Zn", "4i", 0.2804, 0, 0.3488]], "relaxed_in": "r²SCAN", "starting_structure": "a calculated one from the Alexandria database"}, "ground_state": {"method": "r²SCAN", "program": "our DFT code", "energy_above_hull_meV_per_atom": 49, "magnetic_order": "antiferromagnetic", "kind_of_order_is_decided_in_this_method": false}, "notes_on_the_results": {"notes": ["The remaining notes are on the crystal's structure and ground state.", "The magnetic order is undecided, since the lowest states are too close to rank with confidence. Only some starts reach its moments, and DFT often gives such a metal moments that the real one lacks, so this one's may not be real."]}, "run_times": {"this_property": ["Our DFT code, r²SCAN single point with Bader charges (22 atoms, 288 k-points, spin-polarised): 2.1 min on 16 vCPUs (AMD EPYC)."]}}